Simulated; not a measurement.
{"formula": "HfIrCuSn", "space_group": "F-43m", "property": "elastic stiffness", "method": {"name": "r²SCAN, from the stresses under strains of about 1% with the atoms relaxed, at 0 K", "program": "dft", "known_error": "In our tests of r²SCAN on semiconductors and insulators without moments, the bulk modulus was typically 6% from the measured one (167 crystals), and the shear modulus 4%, mostly too high (57). The strained cells have tetrahedra with Blöchl's correction."}, "notes": ["The constants are the independent ones, in Voigt's notation.", "The values leave out spin–orbit coupling.", "The remaining notes are on the crystal's structure and ground state.", "In an intermetallic compound, boride, carbide or silicide of a transition metal, the gap in r²SCAN can be too wide as well as too narrow."], "values": {"bulk_modulus_GPa": null, "shear_modulus_GPa": null, "young_modulus_GPa": null, "poisson_ratio": null, "elastically_stable": false, "elastic_constants_GPa": {"C11": 176, "C12": 184, "C44": 81.1}, "density_g_per_cm3": 13.8}, "structure": {"cell": {"a": 6.436}, "sites": [["Hf", "4a", 0, 0, 0], ["Ir", "4c", 0.25, 0.25, 0.25], ["Cu", "4d", 0.75, 0.75, 0.75], ["Sn", "4b", 0.5, 0.5, 0.5]], "relaxed_in": "r²SCAN", "starting_structure": "a calculated one from the Open Quantum Materials Database"}, "ground_state": {"method": "r²SCAN", "program": "dft", "energy_above_hull_meV_per_atom": 103, "magnetic_order": "none"}, "notes_on_the_results": {"notes": ["The crystal is mechanically unstable, and has no moduli: a strain in the proportions ε₁ = ε₂ = −0.5, ε₃ = 1 lowers its energy."]}, "run_times": {"this_property": ["r²SCAN relaxation in a fixed cell for the elastic constants, 2 runs (4 atoms, 16×16×16 k-mesh, 5 steps): 23 to 46 s each on 16 vCPUs."]}}